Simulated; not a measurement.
{"formula": "CrBr3", "space_group": "R-3", "property": "the electronic and static permittivities, Born charges and optical vibrations at Γ", "method": {"name": "the dielectric response, starting from the crystal as relaxed in revPBE+D3", "program": "our DFT code", "run_in": "revPBE+D3", "as_run": ["Our DFT code calculated the response to a field and the vibrations at Γ by perturbation theory in revPBE+D3, for the relaxed crystal, in its magnetic order."], "by_quantity": ["birefringence: revPBE+D3, of the electrons alone, at long wavelengths; in size", "refractive index: revPBE+D3, of the electrons alone, at long wavelengths"], "in_general": "Perturbation theory gives the electronic permittivity and, except in most magnets, the Born charges. Where it can't take the ground state's functional, another stands in. Harmonic vibrations give the ions' part. Against measurements, r²SCAN's electronic permittivity was typically 5% off (HSE06's 2%), at worst 31% high or 66% low, and the top frequency 3%. Across 120 crystals, r²SCAN's static permittivity was typically 4% off below 20, and 21% above. Our DFT code gives the electrons' response and force constants. A repeat uses VASP. Our own scripts take slopes where runs give only forces or Berry phases, impose symmetry and sum rules, find the modes, and apply Gonze and Lee's formulas.", "caveats": ["It is sometimes given in P3, a subgroup of this structure's R-3."]}, "notes": ["Our DFT code calculated the response to a field and the vibrations at Γ by perturbation theory in revPBE+D3, for the relaxed crystal, in its magnetic order."], "caution": "Some of these results are doubtful; see the notes after them.", "structure": {"cell": {"a": 6.269, "c": 17.881}, "sites": [["Cr", "6c", 0, 0, 0.1663], ["Br", "18f", -0.0139, 0.3205, 0.0865]], "relaxed_in": "revPBE+D3", "starting_structure": "a measured one from the Crystallography Open Database"}, "values": {"electronic_permittivity": 5.76, "static_permittivity": 7.0, "refractive_index": 2.401, "birefringence": 0.3, "lowest_optical_vibration_at_Γ_in_cm⁻¹": 75, "highest_vibration_at_Γ_without_the_longitudinal_shift_in_cm⁻¹": 296, "highest_vibration_at_Γ_with_the_longitudinal_shift_in_cm⁻¹": 303}, "notes_on_the_results": {"notes": ["Electronic permittivity ε∞, with the ions held: 6.23 in the plane of a and b and 4.83 along c, with a mean of 5.76. Well below the gap and above the vibrations, the mean gives a refractive index of 2.401, and the birefringence is 0.300, with the lower index for a field along c.", "Born charges in e, as means over directions: Cr +2.37 (principal values +1.33, +2.89 and +2.89), Br −0.79 (principal values −1.53, −0.76 and −0.08).", "Static permittivity, with the ions free and the cell held: 7.94 in the plane of a and b and 5.10 along c, with a mean of 6.99. Of the 1.23 that the ions add to the mean, 1.06 comes from the vibration at 250 cm⁻¹ (kinetic energy 77% Cr and 23% Br). The polar vibrations' mean frequency, weighted by what each adds and taken over inverse squares, is 240 cm⁻¹.", "Optical vibrations at Γ, without the longitudinal shift, in cm⁻¹: 75 (×2), 90*, 111, 115* (×2), 118, 140 (×2), 146 (×2), 156* (×2), 179*, 182, 233, 250* (×2), 274 (×2), 296*. Those marked * are infrared-active. The lowest one's kinetic energy is 100% Br, and the highest one's 79% Cr and 21% Br. With the field that a long polar wave brings, the highest frequency in any direction is 303 cm⁻¹."], "on_the_method": {"caveats": ["D3's coefficients change steeply with this crystal's size, which may have given it a false cell, energy, modulus or magnetic order."]}}, "run_times": {"this_calculation": ["Our DFT code, revPBE+D3 DFPT Γ-point phonons, permittivity and Born charges with their ground state (8 atoms, 98 k-points, 128-point k-mesh for the field's response in a reduced basis, 840-point k-mesh for the sum of the electric susceptibility, spin-polarised): 75 s on 16 vCPUs (AMD EPYC)."]}}